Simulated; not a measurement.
{"what": "The passage of one Co atom through monolayer 1H-NbS₂ with two S vacancies, one in each face and as close as they can be.", "series": ["Metals through monolayer 1H-NbS₂ with two S vacancies, one in each face and as close as they can be (the metal changes)", "Co through openings in monolayer 1H-NbS₂ (the opening changes)", "Co through sheets with two chalcogen vacancies, one in each face and as close as they can be (the sheet changes)"], "method": "Plane-wave PAW DFT in our DFT code, with a smooth cutoff about 510 eV, Gaussian smearing of 0.1 eV, a dipole correction and a search for lower electronic states at each minimum and top. Structures, and every value that names no other method, are from rev-vdW-DF2 on a shifted 2×2 k-mesh, at its own lattice constant. The values of r²SCAN+rVV10, RPBE are single points at those structures, and not their own minima or saddles. RPBE has no dispersion. In our tests r²SCAN+rVV10 made cells of this sheet magnetic with no guest, which is probably false and makes that method's values noisy. Each value under energies includes the change that rev-vdW-DF2 gave on a shifted 4×4 k-mesh. The periodic cell is neutral, with one guest, and the sheet free-standing, with no substrate, metal film or field. Energies are static, with no zero-point or thermal terms, and with collinear spin and no spin–orbit coupling.", "search": "The learned potential PET-MAD-S 1.6 proposed the structures: it dropped the atom on up to ten spots of each face (or of one, where they're alike) and put it at 16 random places in the sheet, all within 2.5 Å of the defect's middle, and relaxed 12 ways through, of which 1 had its minima relaxed in DFT. The minima and tops given here were then relaxed in rev-vdW-DF2, with every atom free and the cell fixed, the tops by a climbing elastic band. The atom was also dropped into the widest channel, and straight over the potential's best landing, in rev-vdW-DF2 itself. The path is the lowest over all those hops, which may be joined through copies by symmetry. Hops that looked far lower than the highest weren't climbed. No path was tried on which the atom stays behind in place of one of the sheet's, so a lower route may exist. The landings and the path were chosen on the coarser k-mesh. In choosing the deepest minimum, one more within 0.15 eV of the lowest was also compared on the finer one.", "lab_check": "The barriers are unchecked, as we found no measured one for a metal's passage through a known opening. Against related measurements, mostly on supported sheets or bulk crystals, r²SCAN+rVV10 missed two of our marks. Taking a top under the free atom's energy plus 0.3 eV as passable, it gave 4 of 5 reported outcomes (3 of them inferred with DFT's help), but not the only one that was blocked, Au at bilayer silica. For K on graphene it gave a binding 46% (0.46 eV) stronger, and a height just over 7% lower, than those on graphite, against marks of 25% and 7%. It met our marks on 6 bond lengths in graphene's holes (1.2% off on average; 4 are EXAFS fits of N-doped carbon powders) and on adatoms' sites and magnetism (5 of 6 right, but not Co's site).", "known_errors": "The search can miss a lower path or minimum. A second one, with other random starts and twice the effort, moved 5 of 58 random cases' barriers by over 0.1 eV: one down by 0.4 eV (53%), and four up by 8 to 14%. Another learned potential led DFT to a barrier over 0.1 eV lower in 2 of 27 (by 4 to 5%), and to such a deeper minimum in 1 of 28 (by 7% of its binding). Cells about twice as large moved 10 barriers by 0.05 eV on average (1.5% of their mean, but 45% of the smallest), and their binding energies by up to 7%, though the cases that depend most on the k-mesh weren't among them. In 4 cases VASP, on the same structures, differed by up to 0.02 eV in the barrier (at most 8%) and up to 0.13 eV in the binding energy (29% of that one).", "definitions": "A minimum counts if the guest has pulled none of the sheet's atoms from its place and lies within 3.3 Å of the defect's axis, or else only where no other was found. A landing is the lowest such one that an atom dropped from that side relaxed into, which can lie within the sheet, or at which the proposed paths stopped at over 2.1 Å from the middle on that side, if the way from there has the same top. A barrier is the path's top over that landing, so it leaves out the energy to get away again afterwards. The binding energy is the free atom's and the empty sheet's, less that of the deepest minimum that counts, which needn't lie on the path. A height is over the sheet's middle plane, as that lies about the atom. The solid metal is hcp Co.", "empty_sheet": {"cell": "Nb16S30", "unstrained_lattice_constant_A": 3.332, "faces_are_alike": true, "widest_straight_channel_radius_to_the_nuclei_A": 1.89, "cell_moment_muB": {"rev-vdW-DF2": 0.0, "r²SCAN+rVV10": 1.86, "RPBE": 0.6}, "work_function_of_the_upper_face_eV": 6.1, "about": "This is the lowest form that was found from starts near the plain cut. One whose atoms have hopped to other sites could be lower.", "largest_move_as_the_opening_relaxed_A": 0.08}, "free_atom_moment_muB": {"rev-vdW-DF2": 3.0, "r²SCAN+rVV10": 3.0, "RPBE": 3.0}, "energies": {"barrier_from_above_eV": {"rev-vdW-DF2": 1.32, "r²SCAN+rVV10": 1.5, "RPBE": 1.54}, "binding_energy_eV": {"rev-vdW-DF2": 5.05, "r²SCAN+rVV10": 4.39, "RPBE": 4.08}, "top_over_the_free_atom_eV": {"rev-vdW-DF2": -3.74, "r²SCAN+rVV10": -2.89, "RPBE": -2.54}, "deepest_minimum_over_the_solid_metal_eV": {"rev-vdW-DF2": 0.12}, "top_over_the_solid_metal_eV": {"rev-vdW-DF2": 1.43}, "deepest_minimum_over_an_adatom_on_the_perfect_sheet_eV": {"rev-vdW-DF2": -0.45, "r²SCAN+rVV10": -0.44, "RPBE": -0.39}, "top_over_an_adatom_on_the_perfect_sheet_eV": {"rev-vdW-DF2": 0.87, "r²SCAN+rVV10": 1.07, "RPBE": 1.15}}, "agreement": {"barrier_from_above": "The 3 functionals span 0.22 eV (17% of rev-vdW-DF2's value), and agree on the sign.", "binding_energy": "The 3 functionals span 0.97 eV (19% of rev-vdW-DF2's value), and agree on the sign.", "top_over_the_free_atom": "The 3 functionals span 1.20 eV (32% of rev-vdW-DF2's value), and agree on the sign."}, "rates": {"about": "log₁₀ of the passages a second of an atom at the upper landing, by Arrhenius's law with an assumed, and not calculated, attempt frequency of 10¹³ per second. It leaves out getting away on the far side, and the atom's leaving by easier ways.", "at_100_C": {"rev-vdW-DF2": -4.8, "r²SCAN+rVV10": -7.3, "RPBE": -7.8, "spread_in_decades": 3.0}, "at_400_C": {"rev-vdW-DF2": 3.1, "r²SCAN+rVV10": 1.8, "RPBE": 1.5, "spread_in_decades": 1.6}}, "landing_from_above": {"height_A": 1.05, "nearest_neighbours_A": {"Nb": [2.31, 2.42, 2.42]}, "guest_hirshfeld_moment_muB": 0.0, "guest_bader_charge_e": -0.46, "largest_move_of_a_sheet_atom_A": 0.73, "cell_moment_muB": {"rev-vdW-DF2": 0.0, "r²SCAN+rVV10": 0.9, "RPBE": 0.64}, "work_function_of_the_upper_face_eV": 5.99}, "top_of_the_path": {"height_A": 0.0, "nearest_neighbours_A": {"Nb": [2.26, 2.26, 2.26]}, "guest_hirshfeld_moment_muB": 0.0, "guest_bader_charge_e": -0.61, "largest_move_of_a_sheet_atom_A": 0.38, "cell_moment_muB": {"rev-vdW-DF2": 0.0, "r²SCAN+rVV10": 3.24, "RPBE": 0.8}, "work_function_of_the_upper_face_eV": 6.1, "energy_of_bending_the_sheet_alone_eV": 0.52}, "path": {"about": "From above to below, in rev-vdW-DF2, without the finer mesh. Energies count from the landing from above, and the images' include the smearing's entropy.", "steps": [{"minimum_eV": 0.0, "height_A": 1.05, "nearest_neighbours_A": {"Nb": [2.31, 2.42, 2.42]}}, {"hop": "climbed", "top_eV": 1.3, "images_height_A": [1.05, 1.06, 0.0, -1.08, -1.05], "images_eV": [0.0, 0.04, 1.3, 0.03, 0.02], "images_cell_moment_muB": [0, 0, 0, 0, 0]}, {"minimum_eV": 0.0, "height_A": -1.05, "nearest_neighbours_A": {"Nb": [2.31, 2.42, 2.42]}}], "crosses_this_far_from_the_axis_A": 0.0}, "structures": {"about": "Cartesian positions in Å, from rev-vdW-DF2, of the guest and of 24 of the sheet's atoms about its way.", "cell": [[13.329, 0.0, 0.0], [-6.664, 11.543, 0.0], [0.0, 0.0, 17.0]], "empty": ["Nb -1.64 0.95 0.00", "Nb -3.34 3.89 0.00", "S -1.66 2.81 1.55", "S -1.66 2.81 -1.55", "Nb 1.71 -4.84 0.00", "Nb 0.00 -1.89 0.00", "S 1.60 -2.84 1.55", "S 1.60 -2.84 -1.55", "Nb 1.64 0.94 0.00", "S 3.26 0.03 1.55", "S 3.26 0.03 -1.55", "Nb -0.01 3.82 0.00", "S 1.65 2.81 1.55", "S 1.65 2.81 -1.55", "Nb 3.32 -1.92 0.00", "Nb 5.05 0.94 0.00", "Nb 3.34 3.89 0.00", "Nb -5.04 0.94 0.00", "S -3.26 0.03 1.55", "S -3.26 0.03 -1.55", "Nb -1.69 -4.84 0.00", "Nb -3.31 -1.91 0.00", "S -1.61 -2.84 1.55", "S -1.61 -2.84 -1.55"], "landing_from_above": ["Co -0.50 0.29 0.95", "Nb -1.96 1.13 -0.63", "Nb -3.36 3.82 -0.09", "S -1.58 2.69 1.36", "S -1.60 3.11 -1.83", "Nb 1.72 -4.85 0.06", "Nb -0.01 -1.95 0.17", "S 1.63 -2.89 1.68", "S 1.63 -2.81 -1.44", "Nb 1.69 0.98 0.17", "S 3.32 0.03 1.68", "S 3.25 0.00 -1.44", "Nb 0.03 3.88 -0.03", "S 1.66 2.90 1.62", "S 1.65 2.78 -1.50", "Nb 3.36 -1.94 0.12", "Nb 5.06 0.94 0.06", "Nb 3.34 3.89 0.03", "Nb -4.99 1.00 -0.09", "S -3.12 0.02 1.36", "S -3.49 -0.17 -1.84", "Nb -1.70 -4.84 0.03", "Nb -3.35 -1.96 -0.04", "S -1.69 -2.88 1.62", "S -1.58 -2.82 -1.51"], "top_of_the_path": ["Co -0.01 0.01 0.00", "Nb -1.97 1.14 0.00", "Nb -3.36 3.90 0.00", "S -1.68 2.92 1.61", "S -1.67 2.92 -1.61", "Nb 1.70 -4.85 0.00", "Nb 0.01 -2.25 0.00", "S 1.69 -2.90 1.61", "S 1.69 -2.90 -1.61", "Nb 1.96 1.12 0.00", "S 3.36 -0.01 1.61", "S 3.36 -0.01 -1.61", "Nb 0.00 3.87 0.00", "S 1.66 2.91 1.61", "S 1.66 2.91 -1.61", "Nb 3.36 -1.94 0.00", "Nb 5.05 0.95 0.00", "Nb 3.36 3.87 0.00", "Nb -5.06 0.97 0.00", "S -3.37 -0.01 1.61", "S -3.37 -0.01 -1.61", "Nb -1.67 -4.84 0.00", "Nb -3.35 -1.93 0.00", "S -1.69 -2.90 1.60", "S -1.69 -2.90 -1.61"]}, "run_times": ["relaxation with rev-vdW-DF2 in our DFT code (3 atoms): 11 s on 8 vCPUs (AMD EPYC).", "starting structures, relaxed by the learned potential PET-MAD-S 1.6 (46 atoms): 42 s on 4 vCPUs (AMD EPYC).", "rev-vdW-DF2 relaxations in our DFT code, with searches for lower electronic states, 21 runs (46 to 47 atoms): 75 to 571 s each on 16 vCPUs (AMD EPYC, Intel Xeon).", "a search for resting places and paths, by the learned potential PET-MAD-S 1.6 (47 atoms): 542 s on 8 vCPUs (AMD EPYC).", "rev-vdW-DF2 climbing elastic band in our DFT code, with a search for lower electronic states at its top, 3 runs (47 atoms): 446 to 770 s each on 16 vCPUs (AMD EPYC).", "single points in our DFT code, with searches for lower electronic states, by rev-vdW-DF2, r²SCAN+rVV10, RPBE, 5 runs (1 to 47 atoms): 361 to 2,507 s each on 16 vCPUs (AMD EPYC).", "single points in our DFT code, with searches for lower electronic states, by rev-vdW-DF2 (46 atoms): 142 s on 16 vCPUs (AMD EPYC).", "rev-vdW-DF2 relaxation of the solid metal in our DFT code (2 atoms): 12 s on 8 vCPUs (AMD EPYC)."]}